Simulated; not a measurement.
{"formula": "Cu3Sb0.25Fe0.75S4", "space_group": "I-42m", "property": "random alloy", "of": {"alloy": "Cu3Sb1-xFexS4", "x": 0.75}, "method": {"name": "r²SCAN on a special quasirandom cell of 128 atoms, at 0 K and without the entropy of mixing", "program": "The DFT code, and icet 4.0 for the arrangement", "known_error": "We have no test on such alloys, and in our tests on eight alloys of two metals, the mixing energy missed the measured or fitted one by 17 meV per atom on average, and by 48 in Cu–Au."}, "notes": ["In our tests two codes' mixing energies differed by up to 1.3 meV per atom, which here would be 0.06 eV in the interaction parameter.", "In our tests on metals, r²SCAN made strong magnets' moments 14% too large on average, and gave moments to many that have no magnetic order, which can also shift a mixing energy.", "Without a U, r²SCAN's gap in a compound with moments on an open d shell can be several times too narrow, or missing.", "The cell holds only 4 Sb atoms, so it is a rough stand-in for a random alloy.", "The distances are means over each shared site's 4 nearest atoms."], "structure": {"cell": {"a": 5.252, "c": 10.462}, "sites": [["Cu", "2a", 0, 0, 0], ["Cu", "4d", 0, 0.5, 0.25], [{"Sb": 0.25, "Fe": 0.75}, "2b", 0, 0, 0.5], ["S", "8i", 0.2486, 0.2486, 0.1262]], "relaxed_in": "r²SCAN", "starting_structure": "one between the relaxed Cu3SbS4 and Cu3FeS4, both begun in the structure of Cu3SbS4, which is a measured one from the Crystallography Open Database"}, "values": {"mixing_energy_meV_per_atom": -0.3, "interaction_parameter_eV_per_shared_site": -0.013, "formation_energy_eV_per_atom": -0.386, "net_spin_moment_μB_per_atom": 0.28, "mean_sizes_of_spin_moments_in_atomic_spheres_μB": {"Cu": 0.13, "Fe": 3.29}, "density_g_per_cm3": 4.5, "volume_Å3_per_atom": 18.04, "volume_above_vegards_law_percent": -0.1, "mean_nearest_neighbour_distances_Å": {"Sb–S": 2.42, "Fe–S": 2.24}}, "ground_state": {"method": "r²SCAN", "program": "dft", "energy_above_hull_meV_per_atom": 7}, "notes_on_the_results": {"notes": ["Among measured and predicted phases the hull is of CuS (R-3m), CuFeS2 (I-42d), Cu9Sb4S12 (R3) and S, and lies 7 meV per atom below the end members in this structure, from which the mixing energy is taken.", "The mixing energy takes the end members on the cell's own k-points, and would be −0.1 meV per atom with them on their usual meshes. In our tests on small cells of metals, the k-points left errors of up to 4 meV per atom in the mixing energy.", "The cell's spins were started in the ferromagnetic order that was found for Cu3FeS4. No other start was tried, so a lower state may exist, and a real alloy's spins may be disordered. The mixing energy is taken from each end member's own lowest state, which for Cu3SbS4 has no moments.", "The structure is the supercell's average, in Cu3SbS4's symmetry, and the atoms lie up to 0.15 Å from its sites. A learned potential took the relaxation's first steps, and DFT finished it.", "The formation energy is relative to fcc Cu, ferromagnetic bcc Fe, rhombohedral Sb and orthorhombic S₈.", "The CuS on the hull lies 8 meV per atom below a measured form, which is in space group P6_3/mmc (COD 9009723)."]}, "run_times": {"this_property": ["r²SCAN single point, 5 runs (8 atoms): from 7 s (200 k-points, spin-polarised, light settings) to 25 s (75 k-points, spin-polarised) on 4 vCPUs, summing to 73 s.", "r²SCAN relaxation (8 atoms, 245 k-points, 3 steps): 18 s on 4 vCPUs (Intel Xeon 6975P-C).", "r²SCAN single point with band energies, 3 runs (8 atoms, 288 k-points): from 12 s (bands at 24 k-points) to 45 s (bands at 153 k-points) on 4 vCPUs, summing to 93 s.", "r²SCAN single point with density of states (8 atoms, 147 k-points, 1,176-point k-mesh for the density of states): 9 s on 4 vCPUs (AMD EPYC 9R45).", "r²SCAN+SOC single point with density of states (8 atoms, 147 k-points, 1,176-point k-mesh for the density of states): 42 s on 4 vCPUs (AMD EPYC 9R45).", "r²SCAN+SOC single point with band energies (8 atoms, 147 k-points, bands at 9 k-points): 64 s on 4 vCPUs (AMD EPYC 7R43).", "The learned potential PET-OMat, first guess at the structure, which DFT may not use (8 atoms): 8 s on 4 vCPUs (Intel Xeon).", "r²SCAN single point, 11 runs: from 10 s (8 atoms, 245 k-points, light settings) to 50 s (8 atoms, 600 k-points, spin-polarised) on 4 vCPUs (Intel Xeon), summing to 4.5 min.", "r²SCAN single point, 6 runs: from 15 s (32 atoms, 64 k-points, spin-polarised, light settings) to 1.8 min (8 atoms, 768 k-points, spin-polarised) on 16 vCPUs, summing to 4.1 min.", "r²SCAN single point (128 atoms, 48 k-points, spin-polarised): 14 min on 32 vCPUs (Intel Xeon).", "r²SCAN relaxation, 4 runs (spin-polarised): from 16 s (8 atoms, 245 k-points, 5 steps) to 68 s (16 atoms, 300 k-points, 4 steps) on 16 vCPUs (Intel Xeon), summing to 2.7 min.", "r²SCAN relaxation, 2 runs (8 atoms): 26 s (245 k-points, 6 steps) and 35 s (5×5×5 k-mesh, spin-polarised, 5 steps) on 4 vCPUs (Intel Xeon).", "r²SCAN relaxation (128 atoms, 3×3×3 k-mesh, spin-polarised, 5 steps): 13 min on 32 vCPUs (Intel Xeon).", "r²SCAN single point with band energies (8 atoms, 600 k-points, bands at 153 k-points, spin-polarised): 35 s on 16 vCPUs (Intel Xeon).", "r²SCAN single point with band energies, 2 runs (8 atoms, 600 k-points, spin-polarised): 58 s (bands at 11 k-points) and 65 s (bands at 15 k-points) on 4 vCPUs (Intel Xeon).", "The learned potential PET-OMat, relaxations of the shaken end members, with the choice of their supercell (128 atoms): 44 s on 4 vCPUs (Intel Xeon).", "icet and the learned potential PET-OMat, search for a special quasirandom structure, and its relaxation to start DFT from (128 atoms): 42 s on 4 vCPUs (Intel Xeon).", "Together these used 17 vCPU-hours.", "Of these, the runs added for a random alloy's supercell (methods run: r²SCAN, a learned potential) used 17 vCPU-hours.", "A calculation may also rest on runs that weren't added for it.", "Its runs, timed or not, include those on its pure end members."]}}